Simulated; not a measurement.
{"property": "hyperfine couplings of a paramagnetic defect, as ESR and ENDOR would see them", "host": "bixbyite Y₂O₃", "formula": "Y2O3", "defect": "Zn on a site of Y", "symbol": "Zn_Y", "charge": 0, "spin_S": "1/2", "lies_on": "site 2 of Y's 2 kinds (6 O at a mean 2.28 Å in the crystal)", "method": "Every coupling is calculated by DFT, and not measured, in the plane-wave PAW program VASP 6.6.1 (a patched build), with the tensors as in Szász, Hornos, Marsman and Gali (Phys. Rev. B 88, 075202). Each is under its method's name: the screened hybrid HSE06; DD-PBE0, an unscreened hybrid with a share of 1/ε∞ = 0.267 of exact exchange (with ε∞ from r²SCAN in our DFT code); the meta-GGA r²SCAN; or the GGA PBEsol. With less exact exchange a trapped carrier tends to spread further. The cell has 160 sites, on r²SCAN's lattice from our DFT code, with the Γ point alone, a cutoff of 400 eV and the PAW files O, Y_sv and Zn_GW. The starting structure and the spin came from an earlier search over sites, shapes and spins, in r²SCAN and HSE06 in our DFT code. HSE06 relaxed it at that spin, aiming at forces under 0.05 eV/Å. Each method was then made self-consistent at that one structure and spin, from HSE06's orbitals. The contact term includes VASP's perturbative term for the core's polarisation at O, which VASP finds with a GGA's potential in every method. It leaves out the frozen core's polarisation at Y and Zn. The calculation is scalar-relativistic, with no spin–orbit coupling, and so has no g shift and no orbital term. It has no vibrations either. Nuclear spins, moments and abundances are from EasySpin's table, after Stone (IAEA INDC(NDS)-0658 and 0650). For Zn the quadrupole moment is from Stone's later table (INDC(NDS)-0833).", "lab_check": "For nuclei other than transition-metal guests' own, the method passed its check against 73 measured couplings of 45 centres: HSE06's median error in a coupling's size was 7%, with 65 within 30%. DD-PBE0's was 7%, r²SCAN's 10% and PBEsol's 19%. HSE06's median error in 16 measured quadrupole couplings' sizes was 8%, and 58 of 71 centres had the point group of their source's model. Signs weren't checked, and many of the measured values were read from abstracts or from others' tables. Another 8 measured centres have no finished calculation.", "known_error": "In tests in HSE06 on a few centres, the largest coupling of the atom with the most spin changed by up to 7% in a cell twice as large (5 centres, in SiC, AlN, Si₃N₄ and HfO₂), by up to 3% with a higher cutoff and finer grids (9 centres), and by under 1% when relaxed further (10). In the first two of those tests, weaker couplings changed by up to 11% and 6%. All of those were at the Γ point. For five more centres in smaller cells of InGaZnO₄, In₂O₃ and ZnO, three of them at a mean-value point, the higher cutoff and finer grids changed none by over 4%. In narrower gaps the spin reaches further, and the errors are larger: for Se⁺ in Si, in PBEsol, 512 sites on a mesh changed the nearest Si's coupling by about 20%, and a weaker one by over a factor of two. Each PAW file was tested on a few small radicals or free ions, against all-electron X2C in PySCF in the same functional, with the coupling's operator by our own code. Each isotope below has VASP's error in a for the worst test with s-like spin, and for the worst with pure p or d spin, whose a comes from polarisation alone, where there was such a test. Those errors are percentages of the all-electron HSE06 value, and a positive one lies on the side away from zero. With p or d spin, much of r²SCAN's and PBEsol's difference from HSE06 in a is this error in the core's treatment, so b and the atoms' spins compare the functionals more fairly. The field gradients weren't tested in that way. Quadrupole couplings of B, Zn, Ga, Ge and In may be somewhat off. Searching 61 defects again, with three times the random moves, found a lower state at 7 of their 183 stable charges (4%).", "definitions": "Couplings are for H = S·A·I, with the state's whole spin S, and include the sign of the isotope's magnetic moment. The isotropic part a is the contact term. The axial part b is half of the dipolar principal value of largest size, so an axial tensor has a + 2b along its axis and a − b across it. At g = 2, 28.0 MHz splits a line by 1 mT. Vzz is the electric field gradient's principal value of largest size, and η is |Vxx − Vyy|/|Vzz|. In the methods other than HSE06, b and Vzz are from the principal values whose axes lie nearest to HSE06's. An atom's spin is the net spin, in electrons, of all the space that is nearer to it than to any other atom, so a vacancy's is shared among its neighbours. The parts by angular momentum are those within its PAW sphere, which misses much of a diffuse orbital and can take in some of a neighbour's. Places are in Å from the defect's middle. They and the axes are in the Cartesian frame of the primitive cell below. A small v is a vacancy.", "notes": ["The search met a lower state, at this charge or another, in which the host had rearranged further or another defect had formed. That state wasn't taken as a start."], "structure_in_HSE06": {"in_words": "One Zn lies on a 6-fold site of Y, with 5 O at 2.00 to 2.48 Å.", "atoms_as_element_x_y_z_spin": ["Zn 0.00 0.00 0.00 0.00", "O -1.40 -0.95 -1.08 0.00", "O -1.30 1.13 1.22 0.03", "O 0.96 1.44 -1.37 0.04", "O 0.96 -1.18 1.60 0.03", "O 1.51 -1.49 -1.29 0.00", "O 1.63 1.82 1.48 0.83"]}, "spin_on_all_atoms_by_element": {"HSE06": {"O": 1.03, "Y": -0.03, "Zn": 0.0}, "DD-PBE0": {"O": 1.03, "Y": -0.03, "Zn": 0.0}, "r²SCAN": {"O": 1.03, "Y": -0.03, "Zn": 0.0}, "PBEsol": {"O": 1.02, "Y": -0.02, "Zn": 0.0}}, "isotopes": {"⁶⁷Zn": {"I": "5/2", "γ/2π_MHz/T": 2.669, "Q_barn": 0.122, "natural_abundance_percent": 4.1, "tests_on_radicals": {"with s-like spin": {"all_electron_a_in_HSE06_MHz": 577, "VASP's_error_percent": {"HSE06": -2, "r²SCAN": -1, "PBEsol": 0}}, "VASP's_error_in_b_in_HSE06_percent": 3}}, "¹⁷O": {"I": "5/2", "γ/2π_MHz/T": -5.774, "Q_barn": -0.0256, "natural_abundance_percent": 0.038, "tests_on_radicals": {"with s-like spin": {"all_electron_a_in_HSE06_MHz": -275, "VASP's_error_percent": {"HSE06": 3, "r²SCAN": 15, "PBEsol": 6}}, "with pure p spin": {"all_electron_a_in_HSE06_MHz": -58.8, "VASP's_error_percent": {"HSE06": 5, "r²SCAN": 69, "PBEsol": 19}}, "VASP's_error_in_b_in_HSE06_percent": 2}}, "⁸⁹Y": {"I": "1/2", "γ/2π_MHz/T": -2.095, "natural_abundance_percent": 100.0, "tests_on_radicals": {"with pure d spin": "none", "with s-like spin": {"all_electron_a_in_HSE06_MHz": -782, "VASP's_error_percent": {"HSE06": 3, "r²SCAN": 4, "PBEsol": 3}}, "VASP's_error_in_b_in_HSE06_percent": 8}}}, "about_the_shells": "No symmetry was imposed on the runs. The approximate point group has those of the crystal's operations that keep the nearby atoms within 0.07 Å (0.2 Å in a flexible network, if its bonds match), and the main spins and their couplings within 15%, in HSE06 or on a mesh if one was run. Spins and tensors are averaged over it, since the supercell and its k-point often have less symmetry than the defect. Where they split like nuclei by more than that, the group found is too low. A shell is the nuclei of one element that lie about as far from the defect's middle and whose principal values match within about 5% of the largest, by symmetry or by chance. Its values are their mean, and its place, neighbours and axis are those of one of them. Only the defect's own atoms, those with the most spin and the most strongly coupled are given, and none that lies nearly as close to the defect's image in the next cell. The values are for one frozen structure, whose spin can be gathered on fewer atoms than ESR finds. A real centre that hops or tunnels between like distortions shows their average, and one on another of the host's sites may differ.", "approximate_point_group": "C1", "shells": [{"nucleus": "⁶⁷Zn", "count": 1, "role": "the defect's own", "place_Å": "0.00 0.00 0.00", "from_the_nearest_atom_with_the_most_spin_Å": 2.86, "neighbours": "4 O at 2.00 to 2.21 Å", "spin_on_each_atom": {"HSE06": -0.003, "DD-PBE0": -0.003, "r²SCAN": 0.0, "PBEsol": 0.004}, "spin_in_its_sphere_in_HSE06": {"s": -0.003, "p": -0.003, "d": 0.005}, "isotropic_a_MHz": {"HSE06": -11.2, "DD-PBE0": -11.2, "r²SCAN": -10.9, "PBEsol": -7.14}, "axial_b_MHz": {"HSE06": 0.54, "DD-PBE0": 0.53, "r²SCAN": 0.88, "PBEsol": 1.08}, "principal_values_in_HSE06_MHz": [-11.9, -11.5, -10.1], "axis_of_b_in_HSE06": "0.62 0.57 0.54", "quadrupole_coupling_eQVzz/h_MHz": {"HSE06": 6.2, "DD-PBE0": 6.22, "r²SCAN": 5.97, "PBEsol": 5.43}, "η_in_HSE06": 0.99}, {"nucleus": "¹⁷O", "count": 1, "role": "the one with the most spin in HSE06", "place_Å": "1.63 1.82 1.48", "neighbours": "3 Y at 2.26 to 2.37 Å", "spin_on_each_atom": {"HSE06": 0.835, "DD-PBE0": 0.848, "r²SCAN": 0.734, "PBEsol": 0.584}, "spin_in_its_sphere_in_HSE06": {"s": 0.011, "p": 0.664}, "isotropic_a_MHz": {"HSE06": -41.9, "DD-PBE0": -43.0, "r²SCAN": -84.7, "PBEsol": -21.3}, "core's_part_of_a_in_HSE06_MHz": 104, "axial_b_MHz": {"HSE06": -122, "DD-PBE0": -124, "r²SCAN": -110, "PBEsol": -85.0}, "principal_values_in_HSE06_MHz": [-287, 81.2, 79.8], "axis_of_b_in_HSE06": "0.58 0.62 0.53", "quadrupole_coupling_eQVzz/h_MHz": {"HSE06": -14.9, "DD-PBE0": -15.2, "r²SCAN": -13.1, "PBEsol": -9.87}, "η_in_HSE06": 0.06}, {"nucleus": "¹⁷O", "count": 1, "place_Å": "3.52 3.88 1.33", "from_the_nearest_atom_with_the_most_spin_Å": 2.79, "neighbours": "4 Y at 2.26 to 2.37 Å", "spin_on_each_atom": {"HSE06": 0.067, "DD-PBE0": 0.063, "r²SCAN": 0.096, "PBEsol": 0.12}, "spin_in_its_sphere_in_HSE06": {"s": 0.002, "p": 0.062}, "isotropic_a_MHz": {"HSE06": -13.2, "DD-PBE0": -13.2, "r²SCAN": -18.1, "PBEsol": -10.4}, "core's_part_of_a_in_HSE06_MHz": 10.0, "axial_b_MHz": {"HSE06": -11.8, "DD-PBE0": -11.2, "r²SCAN": -16.0, "PBEsol": -18.4}, "principal_values_in_HSE06_MHz": [-36.9, -1.46, -1.3], "axis_of_b_in_HSE06": "0.64 0.73 -0.24", "quadrupole_coupling_eQVzz/h_MHz": {"HSE06": 1.09, "DD-PBE0": 1.07, "r²SCAN": 1.39, "PBEsol": 1.47}, "η_in_HSE06": 0.94}, {"nucleus": "¹⁷O", "count": 1, "place_Å": "0.96 1.44 -1.37", "from_the_nearest_atom_with_the_most_spin_Å": 2.95, "neighbours": "1 Zn at 2.21 Å and 3 Y at 2.29 to 2.33 Å", "spin_on_each_atom": {"HSE06": 0.045, "DD-PBE0": 0.042, "r²SCAN": 0.06, "PBEsol": 0.074}, "spin_in_its_sphere_in_HSE06": {"s": 0.001, "p": 0.04}, "isotropic_a_MHz": {"HSE06": -6.31, "DD-PBE0": -6.36, "r²SCAN": -8.5, "PBEsol": -3.08}, "core's_part_of_a_in_HSE06_MHz": 6.48, "axial_b_MHz": {"HSE06": -7.77, "DD-PBE0": -7.38, "r²SCAN": -9.84, "PBEsol": -11.2}, "principal_values_in_HSE06_MHz": [-21.8, 1.48, 1.43], "axis_of_b_in_HSE06": "0.10 -0.04 0.99", "quadrupole_coupling_eQVzz/h_MHz": {"HSE06": -3.21, "DD-PBE0": -3.22, "r²SCAN": -3.22, "PBEsol": -2.79}, "η_in_HSE06": 0.16}, {"nucleus": "¹⁷O", "count": 2, "place_Å": "0.96 -1.18 1.60", "from_the_nearest_atom_with_the_most_spin_Å": 3.08, "neighbours": "1 Zn at 2.21 Å and 3 Y at 2.26 to 2.35 Å", "spin_on_each_atom": {"HSE06": 0.029, "DD-PBE0": 0.027, "r²SCAN": 0.039, "PBEsol": 0.048}, "spin_in_its_sphere_in_HSE06": {"s": 0.001, "p": 0.026}, "isotropic_a_MHz": {"HSE06": -3.39, "DD-PBE0": -3.44, "r²SCAN": -5.03, "PBEsol": -2.13}, "core's_part_of_a_in_HSE06_MHz": 4.28, "axial_b_MHz": {"HSE06": -5.18, "DD-PBE0": -4.96, "r²SCAN": -6.6, "PBEsol": -7.46}, "principal_values_in_HSE06_MHz": [-13.7, 1.83, 1.75], "axis_of_b_in_HSE06": "-0.01 0.96 -0.29", "quadrupole_coupling_eQVzz/h_MHz": {"HSE06": -2.92, "DD-PBE0": -2.92, "r²SCAN": -2.95, "PBEsol": -2.91}, "η_in_HSE06": 0.13}, {"nucleus": "⁸⁹Y", "count": 1, "place_Å": "2.53 2.77 -0.37", "from_the_nearest_atom_with_the_most_spin_Å": 2.26, "neighbours": "6 O at 2.25 to 2.29 Å", "spin_on_each_atom": {"HSE06": -0.012, "DD-PBE0": -0.012, "r²SCAN": -0.013, "PBEsol": -0.01}, "spin_in_its_sphere_in_HSE06": {"s": -0.002, "p": -0.007, "d": -0.014}, "isotropic_a_MHz": {"HSE06": 8.19, "DD-PBE0": 8.26, "r²SCAN": 8.35, "PBEsol": 7.02}, "axial_b_MHz": {"HSE06": 0.17, "DD-PBE0": 0.18, "r²SCAN": 0.13, "PBEsol": -0.21}, "principal_values_in_HSE06_MHz": [8.54, 8.17, 7.88]}, {"nucleus": "⁸⁹Y", "count": 1, "place_Å": "-0.22 2.41 2.77", "from_the_nearest_atom_with_the_most_spin_Å": 2.33, "neighbours": "6 O at 2.22 to 2.33 Å", "spin_on_each_atom": {"HSE06": -0.007, "DD-PBE0": -0.007, "r²SCAN": -0.008, "PBEsol": -0.007}, "spin_in_its_sphere_in_HSE06": {"s": -0.001, "p": -0.005, "d": -0.008}, "isotropic_a_MHz": {"HSE06": 6.14, "DD-PBE0": 6.23, "r²SCAN": 6.26, "PBEsol": 4.95}, "axial_b_MHz": {"HSE06": -0.13, "DD-PBE0": -0.13, "r²SCAN": -0.17, "PBEsol": -0.13}, "principal_values_in_HSE06_MHz": [6.38, 6.16, 5.88]}, {"nucleus": "⁸⁹Y", "count": 1, "place_Å": "2.49 0.02 2.75", "from_the_nearest_atom_with_the_most_spin_Å": 2.37, "neighbours": "6 O at 2.23 to 2.37 Å", "spin_on_each_atom": {"HSE06": -0.006, "DD-PBE0": -0.006, "r²SCAN": -0.007, "PBEsol": -0.005}, "spin_in_its_sphere_in_HSE06": {"s": -0.001, "p": -0.005, "d": -0.007}, "isotropic_a_MHz": {"HSE06": 5.17, "DD-PBE0": 5.21, "r²SCAN": 5.36, "PBEsol": 4.01}, "axial_b_MHz": {"HSE06": 0.2, "DD-PBE0": 0.21, "r²SCAN": 0.21, "PBEsol": 0.08}, "principal_values_in_HSE06_MHz": [5.56, 5.02, 4.92], "axis_of_b_in_HSE06": "0.45 -0.51 0.73"}], "agreement_between_methods": {"about": "Each is against HSE06. The overlap is 1 − Σ|s − s′|/Σ(|s| + |s′|) over all atoms, and is 1 where their spins are the same. The counts and the mean are over the shells above that have a principal value of 5 MHz or more in HSE06, and the mean is of the changes' sizes, in the principal value whose axis lies nearest to that of HSE06's largest. DD-PBE0 has nearly HSE06's share of exact exchange in this host, so their agreement is little test.", "DD-PBE0": {"overlap_of_the_atoms'_spins": 0.99, "shells_with_the_same_sign_of_a": "8 of 8", "same_strongest_shell": true, "mean_change_in_the_largest_principal_value_percent": 2}, "r²SCAN": {"overlap_of_the_atoms'_spins": 0.9, "shells_with_the_same_sign_of_a": "8 of 8", "same_strongest_shell": true, "mean_change_in_the_largest_principal_value_percent": 14}, "PBEsol": {"overlap_of_the_atoms'_spins": 0.76, "shells_with_the_same_sign_of_a": "8 of 8", "same_strongest_shell": true, "mean_change_in_the_largest_principal_value_percent": 26}}, "host_crystal": {"space_group": "Ia-3", "primitive_cell_Å": ["5.3045 5.3045 5.3045", "5.3045 -5.3045 -5.3045", "-5.3045 5.3045 -5.3045"], "supercell_matrix": [[-1, 1, 0], [0, -1, 1], [1, 2, 1]], "nearest_image_Å": 15}, "run_times": ["a rough start in PBEsol or PBEsol+U, an HSE06 relaxation, and the couplings in HSE06 and then in the three other methods, in VASP (160 atoms): 3,964 s on 32 vCPUs (Intel Xeon)."]}